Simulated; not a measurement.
{"formula": "Tl2SnBr6", "space_group": "I4/m", "property": "electric field gradients and quadrupole couplings", "method": {"name": "r²SCAN+rVV10", "program": "dft", "known_error": "In our tests on 74 crystals, 83 quadrupole couplings of various elements lay typically 10% from the measured ones, and within 25% four times in five, though small ones can be far off."}, "notes": ["The gradients are for atoms at rest. Vzz is the tensor's principal value of largest size. A coupling is the size of eQVzz/h, for the isotope's tabulated quadrupole moment Q (Stone, IAEA, INDC(NDS)-0833, 2021). A site's number counts its element's sites in the structure's order.", "Spin–orbit coupling is left out, which can move the gradients at and beside Tl and Sn. In our tests it moved some heavy elements' by next to nothing, and Bi's in Bi₂Se₃ by over half.", "We haven't compared a gradient at Tl with measurement, so the known error doesn't cover it.", "The remaining notes are on the crystal's structure and ground state.", "Without spin–orbit coupling, the gap in r²SCAN+rVV10 of a halide of Tl or Pb is typically about 10% too narrow."], "values": {"sites": {"Tl": {"Vzz_1e21_V_per_m2": -4.04, "asymmetry": 0.0}, "Sn": {"Vzz_1e21_V_per_m2": 1.96, "asymmetry": 0.0}, "Br1": {"Vzz_1e21_V_per_m2": 30.9, "asymmetry": 0.0, "Vzz_axis": "along c (towards a neighbouring Sn)", "isotope": "79Br", "quadrupole_coupling_size_MHz": 231, "highest_NQR_line_MHz": 115}, "Br2": {"Vzz_1e21_V_per_m2": 34.3, "asymmetry": 0.11, "Vzz_axis": "at right angles to c (towards a neighbouring Sn)", "isotope": "79Br", "quadrupole_coupling_size_MHz": 256, "highest_NQR_line_MHz": 128}}}, "structure": {"cell": {"a": 7.205, "c": 10.85}, "sites": [["Tl", "4d", 0, 0.5, 0.25], ["Sn", "2a", 0, 0, 0], ["Br", "4e", 0, 0, 0.2425], ["Br", "8h", 0.2084, 0.2958, 0]], "relaxed_in": "r²SCAN+rVV10", "starting_structure": "a calculated one, made by putting other elements into a structure from the Materials Project or the Crystallography Open Database and relaxing it with the learned potential PET-OMat"}, "ground_state": {"method": "r²SCAN+rVV10", "program": "dft", "energy_above_hull_meV_per_atom": 0, "magnetic_order": "none"}, "notes_on_the_results": {"notes": ["By Löwdin's projections, Br1's p orbital along the axis of Vzz holds 1.58 electrons, and the two across it 1.87 each on average; Br2's p orbital along the axis of Vzz holds 1.56 electrons, and the two across it 1.88 each on average. These counts move charge from anions to cations, so they compare only between sites with like neighbours, and to about 0.03 electron. In our tests such counts followed large changes of a gradient, but not always those of about 10%."]}, "run_times": {"this_property": ["r²SCAN+rVV10 single point with electric field gradients (9 atoms, 5×5×5 k-mesh): 35 s on 4 vCPUs (Intel Xeon).", "r²SCAN+rVV10 single point (9 atoms, 5×5×5 k-mesh): 42 s on 4 vCPUs (Intel Xeon).", "Together these used 5.1 vCPU-minutes."]}}